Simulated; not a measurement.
{"formula": "Ni3Pt", "space_group": "Pmmm", "property": "electric field gradients and quadrupole couplings", "method": {"name": "r²SCAN", "program": "our DFT code", "known_error": "These runs use our DFT code's usual PAW data, as the ground state did."}, "notes": ["The gradients are for atoms at rest. Vzz is the tensor's principal value of largest size. A coupling is the size of eQVzz/h, for the isotope's tabulated quadrupole moment Q (Stone, IAEA, INDC(NDS)-0833, 2021). A site's number counts its element's sites in the structure's order.", "Spin–orbit coupling is left out, which can move the gradients at and beside Pt. In our tests it moved some heavy elements' by next to nothing, and Bi's in Bi₂Se₃ by over half.", "We haven't compared a gradient at Pt with measurement, so the known error doesn't cover it.", "The gradients are those of the magnetic state, whose order, uneven filling of the orbitals or slight distortion can give a site a gradient or an asymmetry that the structure's symmetry forbids. Where it makes a site's atoms differ, the largest is given. An NQR line leaves out the hyperfine field of that order, which would split it.", "The remaining notes are on the crystal's structure and ground state.", "r²SCAN can give a metal moments that are too large, or that the real one lacks, and can choose the wrong order."], "caution": "Some of these results are doubtful; see the notes after them.", "values": {"sites": {"Ni1": {"Vzz_1e21_V_per_m2": -1.17, "asymmetry": 0.39, "isotope": "61Ni", "quadrupole_coupling_size_MHz": 4.59, "highest_NQR_line_MHz": 2.35}, "Ni2": {"Vzz_1e21_V_per_m2": -0.56, "asymmetry": 0.31, "isotope": "61Ni", "quadrupole_coupling_size_MHz": 2.19, "highest_NQR_line_MHz": 1.11}, "Pt": {"Vzz_1e21_V_per_m2": -9.55, "asymmetry": 0.86, "Vzz_axis": "along a (towards a neighbouring Pt)"}}}, "structure": {"cell": {"a": 2.622, "b": 3.531, "c": 5.146}, "sites": [["Ni", "1a", 0, 0, 0], ["Ni", "2t", 0.5, 0.5, 0.2346], ["Pt", "1c", 0, 0, 0.5]], "relaxed_in": "r²SCAN", "starting_structure": "a calculated one from the Alexandria database"}, "ground_state": {"method": "r²SCAN", "program": "our DFT code", "energy_above_hull_meV_per_atom": 34, "magnetic_order": "ferromagnetic"}, "notes_on_the_results": {"notes": ["By Löwdin's projections in our DFT code, Pt's d orbitals hold 9.05 electrons, and dxy + dx²−y² − (dxz + dyz)/2 − dz² is +0.07, with z along the axis of Vzz. These counts move charge from anions to cations, so they compare only between sites with like neighbours, and to about 0.03 electron. A positive imbalance makes Vzz more positive, but uneven p orbitals, which aren't counted, often outweigh it.", "The gradient at Pt is what is left of large parts that cancel.", "The gradient at Ni1 and Ni2 is less sure than the known error says. In our repeats of gradients over 0.3 × 10²¹ V/m² that passed our other checks, our DFT code's and VASP's sizes differed by over a quarter at 17 of 48 sites of Ni, against 4% of the sites of most other elements.", "At Ni1 and Ni2, a coarser mesh of k-points may change the gradient by up to a quarter, or by 0.04 × 10²¹ V/m² where it is small.", "Where the asymmetry is near 1, Vzz's sign and axis say little.", "The remaining notes are on the crystal's structure and ground state.", "The crystal lies 34 meV per atom above another structure of this formula, one from the Materials Project in space group Pm-3m."]}, "run_times": {"this_property": ["Our DFT code, r²SCAN single point with electric field gradients (4 atoms, 20,700 k-points, spin-polarised): 3.5 min on 16 vCPUs (Intel Xeon).", "Our DFT code, r²SCAN single point with electric field gradients on a coarser k-mesh as a check (4 atoms, 8,228 k-points, spin-polarised): 84 s on 16 vCPUs (Intel Xeon).", "Our DFT code, r²SCAN single point (4 atoms, 4,212 k-points, spin-polarised): 41 s on 16 vCPUs (AMD EPYC).", "Together these used 90 vCPU-minutes."]}}